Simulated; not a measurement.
{"formula": "BiTa7O19", "space_group": "P6_322", "property": "band gap under pressure", "method": {"name": "r²SCAN, from cells of slightly less and more volume with the shape and atoms relaxed, at 0 K", "program": "dft", "known_error": "In our tests of r²SCAN on nine mostly stiff crystals without moments, the gap's dE/d ln V was on average 1.0 eV from the measured one and its dE/dP 7 meV per GPa, though a soft crystal's error per GPa can be many times that."}, "notes": ["The slopes leave out spin–orbit coupling, which can change them.", "The remaining notes are on the crystal's structure and ground state.", "With spin–orbit coupling a gap in r²SCAN is usually too narrow, so it needn't be nearer the real one than the gap without."], "caution": "Some of these results are doubtful; see the notes after them.", "structure": {"cell": {"a": 6.237, "c": 20.11}, "sites": [["Bi", "2c", "1/3", "2/3", 0.25], ["Ta", "2d", "1/3", "2/3", 0.75], ["Ta", "12i", 0.0026, 0.3597, 0.9059], ["O", "4f", "1/3", "2/3", 0.1125], ["O", "4f", "1/3", "2/3", 0.5907], ["O", "6g", 0.3968, 0, 0], ["O", "12i", 0.0024, 0.2459, 0.4036], ["O", "12i", 0.0478, 0.4302, 0.8065]], "relaxed_in": "r²SCAN", "starting_structure": "a calculated one from the Materials Project"}, "values": {"gap_slope_with_pressure_meV_per_GPa": 4.9, "gap_slope_with_log_volume_eV": -1.0, "least_direct_gap_slope_with_log_volume_eV": -1.9, "hydrostatic_bulk_modulus_GPa": 206}, "ground_state": {"method": "r²SCAN", "program": "dft", "energy_above_hull_meV_per_atom": 9, "band_gap_eV": 3.49, "band_gap_with_spin_orbit_eV": 3.23, "magnetic_order": "none"}, "notes_on_the_results": {"notes": ["With 2% less and more volume (steps of 0.02 in ln V), and the shape and atoms relaxed, the pressure changes by +4.23 and −4.01 GPa, which is a bulk modulus of 206 GPa. Each 1% of volume changes a by 0.32% and c by 0.35%.", "The r²SCAN gap changes by +17 meV when squeezed and by −23 meV when stretched, so dE/d ln V is −1.00 eV and dE/dP is 4.9 meV per GPa.", "The least direct gap changes by +37 meV when squeezed and by −39 meV when stretched, so its dE/d ln V is −1.90 eV and its dE/dP is 9.2 meV per GPa.", "In this method a strain lowers the structure's energy, so it is mechanically unstable, and these results are for it with its symmetry kept.", "The remaining notes are on the crystal's structure and ground state.", "The crystal lies 9 meV per atom above another structure of this formula, a measured one (COD 1561859) in space group P-6c2.", "The ground state's band edges weren't searched for again with spin–orbit coupling, so its gap with that may be too wide.", "Without spin–orbit coupling, a wide gap in r²SCAN of an oxide of Bi is typically within about 10% of the measured edge of absorption."]}, "run_times": {"this_property": ["r²SCAN relaxation in a fixed cell, 7 runs (54 atoms, 72 k-points): from 49 s (3 steps) to 86 s (6 steps) on 16 vCPUs (AMD EPYC), summing to 7.7 min.", "r²SCAN single point with band energies, 3 runs (54 atoms, 32 k-points, bands at 21 k-points): 30 to 35 s each on 16 vCPUs (AMD EPYC), summing to 96 s.", "Together these used 2.5 vCPU-hours."]}}